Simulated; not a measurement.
{"material": "amorphous Ge₂₄Se₄₀Te₃₆", "family": "selector and phase-change alloys", "design": {"base": "Ge", "second": "Te", "second_percent": 36, "third": "Se", "third_percent": 40, "fourth": null, "fourth_percent": 0}, "nominal_atomic_percent": {"Ge": 24.0, "Se": 40.0, "Te": 36.0}, "method": "One cell of this glass, which learned potentials quenched from the melt and DFT then relaxed. One cell's values scatter about the glass's. The melts were cooled under a load, which was chosen to bring six trial glasses near their measured densities. So fast a quench leaves more disorder than a real glass has, and the composition may really crystallise or unmix. VASP then calculated the cells in r²SCAN+rVV10 at one k-point, without spin. A cell counts as relaxed if no force is over 0.15 eV/Å. A learned potential proposes how the ions follow a strain or a field, and directions in which it slides are pinned. That can leave one cell's modulus a fifth too high. The moduli are Voigt's averages, an upper bound. Neighbours are counted within 0.4 Å of the sum of their covalent radii but not across four-membered rings, and their means are over the atoms. The mean bond length averages each kind of bond's median. The formation energy is from the elements' crystals and molecules, whose runs had their own cutoff and k-meshes, with no correction. The electrons' responses are plain r²SCAN's. The spectrum is of independent electrons on a finer mesh, with the empty bands raised by HSE06's shift. Tauc's line is fitted where α is 100,000 to 400,000 per cm. The index is at 1550 nm, from that spectrum alone. The index leaves out the defects' absorption, below the Tauc gap or under 0.25 eV in r²SCAN. A nearly gapless cell's index can be a fifth from the others'.", "check_against_measurements": {"summary": "Against measurements on chalcogenide films and glasses, this method's mean error, and its root-mean-square error in a change, were: density 3% low and 4% (32 cases, and 1 with no value); Young's modulus 14% low and 20% (32 cases); index 7% high and 11% (18 cases); dielectric constant κ 4% high and 24% (8 cases, and 2 with no value); Tauc gap 22% low and 29% (27 cases). Over amorphous materials of all sorts, they were 1% high and 2% for 50 bond lengths, and 1% high and 13% for 53 coordination numbers. Between like materials the Tauc gap did no better than predicting no change. There were too few cases to judge dielectric constant κ. No formation energy or thermal conductivity was compared.", "properties": {"density": {"bar": "met", "least_change_taken_as_resolved": "10%"}, "Young's modulus": {"bar": "missed, with an error in a change of 20%, against a bar of 13% and 44% for predicting no change", "least_change_taken_as_resolved": "22%"}, "refractive index": {"bar": "missed, with an error in a change of 11%, against a bar of 3.5% and 22% for predicting no change", "least_change_taken_as_resolved": "13%"}, "mean bond length": {"bar": "missed, with an error in a change of 2.7% among films, against a bar of 2% and 22% for predicting no change", "least_change_taken_as_resolved": "4%"}, "mean coordination number": {"bar": "missed, with an error in a change of 13% (15% among films), against a bar of 10% and 69% for predicting no change", "least_change_taken_as_resolved": "17%"}}, "failed": {"Tauc gap, between like materials": "an error in a change of 29%, against a bar of 9% and 24% for predicting no change"}}, "atoms_in_the_cell": {"Ge": 24, "Se": 40, "Te": 36}, "density_g_per_cm3": 4.76, "youngs_modulus_gpa": 16.352, "mean_coordination": 2.54, "mean_bond_length_angstrom": 2.518, "formation_energy_ev_per_atom": -0.065, "bulk_modulus_gpa": 13.282, "shear_modulus_gpa": 6.314, "failures": [], "structure_from_the_learned_potential": {"cubic_cell_side_angstrom": 14.873, "positions_angstrom": {"Ge": [[0.272, 0.986, 9.004], [3.908, 12.702, 13.371], [12.1, 0.313, 6.763], [6.653, 6.564, 6.465], [2.508, 13.414, 7.771], [7.983, 6.337, 3.622], [12.962, 0.899, 3.331], [3.89, 1.493, 13.829], [10.754, 9.874, 11.984], [1.956, 10.798, 3.719], [5.286, 11.732, 1.807], [7.818, 13.149, 0.707], [13.887, 3.861, 10.53], [2.762, 4.859, 0.024], [9.117, 8.813, 9.09], [9.355, 5.82, 0.832], [12.415, 4.359, 2.613], [9.378, 14.491, 8.278], [5.983, 13.641, 12.447], [11.528, 4.891, 12.794], [12.453, 7.364, 9.528], [11.388, 13.766, 0.58], [8.158, 7.64, 12.594], [4.657, 6.745, 12.54]], "Se": [[12.399, 11.424, 12.634], [8.113, 13.021, 13.26], [4.603, 6.341, 14.851], [13.242, 0.291, 1.059], [11.156, 8.525, 7.891], [8.868, 6.885, 10.439], [11.157, 2.463, 3.384], [14.705, 7.909, 8.885], [12.269, 8.033, 11.803], [9.25, 10.78, 10.382], [9.131, 7.792, 2.112], [13.829, 1.517, 10.895], [13.936, 1.824, 7.105], [7.568, 10.965, 1.619], [8.967, 6.151, 5.763], [3.551, 11.384, 7.407], [5.625, 4.84, 11.518], [6.046, 8.695, 12.42], [9.432, 14.638, 1.622], [2.431, 3.279, 13.13], [3.213, 3.707, 2.048], [0.796, 6.134, 0.388], [3.885, 10.904, 0.06], [11.582, 13.514, 8.369], [0.392, 13.502, 8.919], [8.565, 0.179, 10.454], [6.083, 12.562, 10.392], [5.681, 1.148, 12.286], [2.426, 14.479, 13.967], [12.517, 13.945, 4.757], [11.72, 5.503, 0.492], [8.168, 5.516, 13.663], [9.476, 9.157, 13.851], [4.073, 14.72, 8.905], [14.519, 3.583, 1.768], [12.406, 5.911, 4.31], [1.993, 8.815, 2.511], [5.741, 14.046, 1.386], [14.006, 4.818, 12.648], [0.796, 10.436, 5.822]], "Te": [[8.267, 12.39, 4.952], [0.272, 2.23, 3.838], [14.586, 10.393, 9.429], [7.389, 13.014, 7.48], [13.525, 9.583, 4.725], [0.784, 12.789, 2.496], [6.409, 3.361, 5.699], [9.597, 2.498, 10.661], [4.216, 14.763, 4.519], [8.261, 4.07, 2.376], [1.174, 4.69, 9.238], [7.125, 9.208, 7.341], [3.039, 8.397, 7.087], [2.258, 7.206, 11.595], [4.465, 11.419, 4.302], [5.611, 7.214, 4.086], [9.881, 1.684, 6.785], [1.703, 14.355, 5.433], [11.74, 11.422, 1.655], [5.168, 2.511, 1.006], [0.722, 10.946, 11.935], [2.849, 5.868, 5.87], [3.825, 2.603, 5.303], [14.586, 7.478, 3.292], [0.308, 5.17, 6.633], [10.704, 2.244, 13.177], [2.688, 2.034, 9.099], [11.62, 13.874, 12.823], [11.84, 4.814, 9.222], [5.606, 5.451, 8.927], [9.149, 9.796, 5.315], [14.282, 11.288, 0.661], [4.832, 8.316, 9.268], [1.185, 8.311, 13.832], [3.367, 11.527, 11.104], [6.799, 2.761, 8.342]]}}, "structure_relaxed_by_dft": {"cubic_cell_side_angstrom": 14.907, "positions_angstrom": {"Ge": [[0.286, 1.089, 8.926], [3.724, 12.962, 13.88], [12.298, 0.345, 6.676], [6.585, 6.623, 6.409], [2.421, 13.544, 7.608], [7.983, 6.323, 3.57], [13.255, 0.825, 3.22], [3.869, 1.574, 13.83], [10.888, 9.738, 11.873], [2.022, 10.79, 3.843], [5.464, 11.811, 1.991], [7.883, 13.29, 0.666], [13.931, 3.945, 10.539], [2.965, 4.836, 0.147], [9.109, 8.749, 9.026], [9.37, 5.749, 0.778], [12.557, 4.275, 2.564], [9.497, 14.562, 8.134], [5.739, 13.63, 12.67], [11.499, 4.632, 12.879], [12.476, 7.342, 9.318], [11.476, 13.756, 0.555], [8.197, 7.585, 12.558], [4.59, 6.89, 12.543]], "Se": [[12.342, 11.351, 12.848], [8.052, 13.391, 13.207], [4.845, 6.239, 14.788], [13.415, 0.145, 0.946], [11.076, 8.427, 7.718], [8.788, 6.811, 10.363], [11.381, 2.33, 3.302], [14.646, 8.135, 8.71], [12.234, 7.813, 11.639], [9.415, 10.732, 10.28], [9.12, 7.748, 2.013], [13.879, 1.591, 10.836], [14.021, 1.973, 7.031], [7.767, 11.09, 1.588], [8.914, 6.176, 5.746], [3.367, 11.446, 7.406], [5.468, 4.951, 11.424], [6.13, 8.736, 12.466], [9.548, 14.721, 1.592], [2.364, 3.352, 13.275], [3.785, 3.578, 2.001], [1.02, 6.168, 0.593], [4.054, 10.974, 0.217], [11.705, 13.63, 8.324], [0.33, 13.643, 8.804], [8.475, 0.196, 10.25], [5.315, 12.041, 10.935], [5.244, 0.966, 11.974], [2.48, 14.767, 14.78], [12.876, 13.952, 4.741], [11.735, 5.422, 0.415], [8.2, 5.444, 13.63], [9.589, 9.095, 13.761], [4.043, 14.791, 8.706], [14.576, 3.535, 1.531], [12.395, 5.774, 4.306], [2.163, 8.631, 2.93], [5.85, 14.146, 1.525], [13.93, 4.787, 12.726], [0.811, 10.532, 5.937]], "Te": [[8.186, 12.365, 4.877], [0.593, 2.124, 3.493], [14.217, 10.58, 9.273], [7.467, 13.096, 7.42], [13.601, 9.653, 4.733], [0.757, 12.529, 2.358], [6.478, 3.433, 5.849], [9.555, 2.438, 10.769], [4.355, 14.904, 4.549], [8.375, 4.018, 2.418], [1.254, 4.8, 9.475], [7.072, 9.271, 7.359], [3.098, 8.396, 7.051], [2.193, 7.73, 12.014], [4.52, 11.51, 4.447], [5.623, 7.217, 3.997], [10.017, 1.573, 6.468], [1.765, 14.417, 5.183], [11.666, 11.413, 1.646], [5.612, 2.578, 0.548], [14.818, 10.889, 11.926], [2.823, 5.81, 6.02], [3.911, 2.654, 5.438], [14.67, 7.362, 3.628], [0.259, 5.304, 6.877], [10.451, 1.916, 13.357], [2.688, 2.11, 9.142], [11.546, 14.131, 12.84], [12.014, 4.788, 8.976], [5.299, 5.47, 8.88], [8.996, 9.732, 5.252], [14.228, 10.804, 0.771], [4.745, 8.338, 9.325], [1.924, 8.435, 14.713], [2.798, 12.364, 11.471], [6.922, 3.079, 8.559]]}}, "run_times": ["melt and quench on a learned NEP in LAMMPS, and an anneal on PET-MAD-S 1.6, 6 runs (100 atoms): 636 to 669 s each on 4 vCPUs (Intel Xeon).", "r²SCAN+rVV10 relaxation in VASP, 6 runs (100 atoms): 751 to 2,996 s each on 16 vCPUs (AMD EPYC).", "r²SCAN response to a field in VASP, with no result: 7,759 s on 16 vCPUs (AMD EPYC).", "r²SCAN+rVV10 elastic constants in VASP, 6 runs (100 atoms): 822 to 1,552 s each on 16 vCPUs (AMD EPYC, Intel Xeon).", "HSE06 levels in VASP, 4 runs (100 atoms): 245 to 298 s each on 16 vCPUs (AMD EPYC).", "r²SCAN optical spectrum in VASP, 4 runs (100 atoms): 511 to 913 s each on 16 vCPUs (AMD EPYC, Intel Xeon).", "r²SCAN response to a field in VASP, 3 runs (100 atoms): 1,393 to 4,172 s each on 16 vCPUs (AMD EPYC, Intel Xeon).", "r²SCAN+rVV10 force constants in VASP, 3 runs (100 atoms): 620 to 1,204 s each on 16 vCPUs (AMD EPYC, Intel Xeon)."]}